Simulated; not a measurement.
{"fragment": "Cl2", "formula": "Cl2", "face": "NiSi(111)", "about": "Part of a network of reactions for the thermal atomic layer deposition of NiSi on itself. The slab was cut from the crystal at rev-vdW-DF2's lattice (a = 5.156, b = 3.364, c = 5.600 Å), and is 8.2 Å thick, with its lowest 57% of atoms held and Ni and Si outermost. In rev-vdW-DF2 it had the lowest surface energy, by only 1 to 3%, of 39 endings of 9 low-index faces that aren't polar, each in its smallest cell, at chemical potentials midway between those of the film's equilibria with its two neighbouring solids. In rev-vdW-DF2's tests of this slab with Cl, CO and an adatom, a finer k-mesh than the energies' moved an energy of adsorption by up to 0.01 eV (0.8%), a wider cell (where the site was the same) by 0.009 eV (0.7%), and more held layers by 0.03 eV (2.3%), where the percentages are of those energies' mean size.", "method": "Plane-wave PAW DFT. rev-vdW-DF2 made the structures and vibrations, from starts that learned potentials proposed, and r²SCAN+rVV10, optB88-vdW and RPBE are single points on those structures. optB88-vdW is close kin to rev-vdW-DF2, so their agreement shows little, and RPBE has no dispersion, so it binds large fragments too weakly. A star marks what is adsorbed. Each fragment is alone in its cell on a clean face, where a film that grows is crowded and rough. Energies are electronic, with no zero-point energy unless they say so. The slab is Ni42Si48, with its lowest 51 atoms held, in a cell of 1.16 nm² by 25 Å, with a dipole correction. Its k-mesh is 2×2 shifted for structures and 3×3 shifted for energies, which are extrapolated from a Gaussian smearing of 0.2 eV. Each energy had a search for lower electronic states. rev-vdW-DF2's also tested for a magnet, and the other methods have spin only where it found one. Free molecules and solids were relaxed in rev-vdW-DF2 too, in cells and meshes of their own, and each method has one cutoff for them and the slab. Atoms count as bonded within 1.22 times the sum of their covalent radii plus 0.1 Å, and hollows of different stacking aren't told apart. Wavenumbers are with the slab held still, so by the reduced mass the stretch of a bond to one of its atoms is too low, by up to about half where that atom is much the lighter.", "search": "The learned potential PET-MAD relaxed 40 starts, which were made by docking it at random sites. Another learned potential relaxed 48 more starts. DFT relaxed 4 of the proposed structures.", "known_errors": ["Against 9 binding energies of H, O and small molecules on Ru, Rh and Ir, derived from measurements, the mean absolute error was 0.33 eV (29% of the mean size) in rev-vdW-DF2, 0.49 (43%) in r²SCAN+rVV10, 0.33 (29%) in optB88-vdW and 0.29 (25%) in RPBE. In rev-vdW-DF2, all of them were too strong. RPBE's error is mostly that of NH₃ and two alkanes, which it binds too weakly or not at all. In rev-vdW-DF2, 7 differences between them of over 0.2 eV (0.61 on average) were 25% off, and 100% had the right sign. So rev-vdW-DF2 missed our pass mark (0.2 eV and 25%, with differences under 50% off and 85% right in sign). Trends between faces are barely tested. No measured case had a halogen, a precursor or a large ligand, or was on Mo or a compound.", "A random 75 early fragments were searched again, about three times as hard and from another seed. In rev-vdW-DF2 that found a state over 0.1 eV lower (3% of a mean formation energy) in 6 of them, by at most 0.8 eV. The larger ones among them had had about 50 to 65 starts on PET-MAD, where later ones have 112."], "first_starts_that_became_something_else_on_PET-MAD": {"2 Cl*": 40}, "outcome": "No minimum was found in which it stays whole. In rev-vdW-DF2 the lowest of its starts relaxed to 2 Cl*.", "run_times": ["a search for a fragment's poses with the learned potential PET-MAD (92 atoms): 176 s on 16 vCPUs (AMD EPYC).", "relaxations with a learned potential, and not DFT (92 atoms): 6 s on one shared H100.", "rev-vdW-DF2 relaxation of a slab, 5 runs (90 to 92 atoms): 40 to 213 s each on 16 vCPUs (AMD EPYC).", "rev-vdW-DF2 single point on a slab, with a search for lower electronic states, 2 runs (90 atoms): 27 to 255 s each on 16 vCPUs (AMD EPYC).", "r²SCAN+rVV10 single point on a slab, with a search for lower electronic states (90 atoms): 126 s on 16 vCPUs (AMD EPYC).", "optB88-vdW single point on a slab, with a search for lower electronic states (90 atoms): 44 s on 16 vCPUs (AMD EPYC).", "RPBE single point on a slab, with a search for lower electronic states (90 atoms): 29 s on 16 vCPUs (AMD EPYC)."]}